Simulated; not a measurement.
{"formula": "La4NiPt3", "space_group": "Pmm2", "property": "electric field gradients and quadrupole couplings", "method": {"name": "r²SCAN", "program": "our DFT code", "known_error": "These runs use's own PAW data, which differ from the ground state's."}, "notes": ["The gradients are for atoms at rest. Vzz is the tensor's principal value of largest size. A coupling is the size of eQVzz/h, for the isotope's tabulated quadrupole moment Q (Stone, IAEA, INDC(NDS)-0833, 2021). A site's number counts its element's sites in the structure's order.", "Spin–orbit coupling is left out, which can move the gradients at and beside Pt. In our tests it moved some heavy elements' by next to nothing, and Bi's in Bi₂Se₃ by over half."], "caution": "Some of these results are doubtful; see the notes after them.", "structure": {"cell": {"a": 3.978, "b": 4.499, "c": 11.066}, "sites": [["La", "1a", 0, 0, 0], ["La", "1b", 0, 0.5, 0.2764], ["La", "1c", 0.5, 0, 0.5086], ["La", "1d", 0.5, 0.5, 0.7741], ["Ni", "1a", 0, 0, 0.7231], ["Pt", "1b", 0, 0.5, 0.5596], ["Pt", "1c", 0.5, 0, 0.2327], ["Pt", "1d", 0.5, 0.5, 0.0475]], "relaxed_in": "r²SCAN", "starting_structure": "a calculated one from the Alexandria database"}, "values": {"sites": {"La1": {"Vzz_1e21_V_per_m2": 5.38, "asymmetry": 0.07, "isotope": "139La", "quadrupole_coupling_size_MHz": 26.8, "highest_NQR_line_MHz": 5.74}, "La2": {"Vzz_1e21_V_per_m2": 2.6, "asymmetry": 0.14, "isotope": "139La", "quadrupole_coupling_size_MHz": 12.9, "highest_NQR_line_MHz": 2.77}, "La3": {"Vzz_1e21_V_per_m2": 3.83, "asymmetry": 0.15, "isotope": "139La", "quadrupole_coupling_size_MHz": 19.1, "highest_NQR_line_MHz": 4.08}, "La4": {"Vzz_1e21_V_per_m2": 1.02, "asymmetry": 0.93, "isotope": "139La", "quadrupole_coupling_size_MHz": 5.06, "highest_NQR_line_MHz": 0.985}, "Ni": {"Vzz_1e21_V_per_m2": 2.36, "asymmetry": 0.68, "isotope": "61Ni", "quadrupole_coupling_size_MHz": 9.26, "highest_NQR_line_MHz": 4.97}, "Pt1": {"Vzz_1e21_V_per_m2": 19.4, "asymmetry": 0.43, "Vzz_axis": "along a"}, "Pt2": {"Vzz_1e21_V_per_m2": 15.0, "asymmetry": 0.12, "Vzz_axis": "along a"}, "Pt3": {"Vzz_1e21_V_per_m2": 13.9, "asymmetry": 0.21, "Vzz_axis": "along a"}}}, "ground_state": {"method": "r²SCAN", "program": "our DFT code", "energy_above_hull_meV_per_atom": 6, "magnetic_order": "none"}, "notes_on_the_results": {"notes": ["By Löwdin's projections in our DFT code, Pt1's d orbitals hold 9.01 electrons, and dxy + dx²−y² − (dxz + dyz)/2 − dz² is −0.02, with z along the axis of Vzz; Pt2's d orbitals hold 9.01 electrons, and dxy + dx²−y² − (dxz + dyz)/2 − dz² is −0.03, with z along the axis of Vzz; Pt3's d orbitals hold 9.01 electrons, and dxy + dx²−y² − (dxz + dyz)/2 − dz² is −0.03, with z along the axis of Vzz. These counts move charge from anions to cations, so they compare only between sites with like neighbours, and to about 0.03 electron. A positive imbalance makes Vzz more positive, but uneven p orbitals, which aren't counted, often outweigh it.", "The gradient at Pt1, Pt2 and Pt3 is what is left of large parts that cancel.", "The gradient at Ni is less sure than the known error says. In our repeats of gradients over 0.3 × 10²¹ V/m² that passed our other checks, our DFT code's and VASP's sizes differed by over a quarter at 17 of 48 sites of Ni, against 4% of the sites of most other elements.", "At La1, La2, La3, La4 and Ni, a coarser mesh of k-points may change the gradient by up to a quarter, or by 0.04 × 10²¹ V/m² where it is small.", "We haven't compared a gradient at Pt1, Pt2 and Pt3 with measurement, so the known error doesn't cover it.", "Where the asymmetry is near 1, Vzz's sign and axis say little."]}, "run_times": {"this_property": ["Our DFT code, r²SCAN single point with electric field gradients (8 atoms, 1,950 k-points): 1.7 min on 16 vCPUs (Intel Xeon).", "Our DFT code, r²SCAN single point with electric field gradients on a coarser k-mesh as a check (8 atoms, 880 k-points): 71 s on 4 vCPUs (Intel Xeon).", "Our DFT code, r²SCAN single point (8 atoms, 432 k-points): 70 s on 4 vCPUs (AMD EPYC).", "Together these used 36 vCPU-minutes."]}}